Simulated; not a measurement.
{"series": "On ZnF₂(110), BCl₃ hands one Cl after another to one Zn atom", "what_changes": "the number that the atom has already", "about": "These values are gathered from the members' own records, and the series may have further members that aren't given here. A pair of members is compared in the methods that have both. The methods disagree on it if two put it in opposite orders, each by more than any stated margin, and it's otherwise too close to tell if one is within that margin. Signs are counted likewise. A percentage is null where the mean size is within the margin. Agreement between methods doesn't show that they're right.", "quantities": [{"quantity": "the reaction energy, in eV", "methods_and_checks": ["A model of a step in thermal atomic layer etching. Materials and reagents are varied systematically, so this pair needn't be a known or workable etch. A star marks what is bound to the surface. Each gas is the one written molecule, though some would condense or form dimers, as those of Al and Ga do strongly. Plane-wave PAW DFT on slabs in the DFT code, with no zero-point terms. A learned potential proposed the structures, r²SCAN+rVV10 converged them, and any other method is a single point on those. This sort missed our check against the temperatures at which chlorosilanes begin to exchange Cl for F on fluoride powders, which tests only an order. Over 14 cases, the path's highest point over the free reagent in r²SCAN+rVV10 put 16 of 22 like pairs (73%) in the measured order, where the mark was 75% and chance gives 50%. No other reagent or sort of surface was tested. Si(CH₃)₄, which doesn't react, lay above SiCl₄ on 5 of the 5 fluorides that have both values, where the mark was 5 of 6. No single step's measured barrier was found. RPBE has no dispersion term, so can put a state that dispersion binds, as it does a large adsorbed molecule, far too high. The methods' agreement is therefore also counted without it. A search with twice the effort and another seed led DFT to a highest saddle or a product over 0.1 eV lower in 8 of 28 repeated cases (by up to 1.19 eV), and to another sort of outcome in 3. On bare oxides alone, it found a lower one in 4 of 7. "], "members": [{"member": "0", "note": "F* + BCl₃ → Cl* + BFCl₂.", "r²SCAN+rVV10": -0.86, "HSE06-D3(BJ)": -0.84, "rev-vdW-DF2": -0.84, "RPBE": -0.62, "ωB97M-V": -0.91}, {"member": "1", "note": "F* + BCl₃ → Cl* + BFCl₂. The forms with several ligands are from one search alone. The surface after is in the lowest form that was found with the ligand on that atom, and not the path's own. Its own record lists a doubt.", "r²SCAN+rVV10": -0.91, "rev-vdW-DF2": -0.81, "RPBE": -0.51, "HSE06-D3(BJ)": -0.92, "ωB97M-V": -0.88}], "agreement": {"margin": 0.03, "all methods but RPBE": {"on_each_member's_sign": {"agree": 2, "disagree": 0}, "on_each_pair's_order": {"agree": 0, "disagree": 0, "too_close_to_tell": 1}}, "all methods": {"on_each_member's_sign": {"agree": 2, "disagree": 0}, "on_each_pair's_order": {"agree": 0, "disagree": 1}}, "HSE06-D3(BJ) against r²SCAN+rVV10": {"on_each_member's_sign": {"agree": 2, "disagree": 0}, "on_each_pair's_order": {"agree": 1, "disagree": 0}, "mean_difference": 0.005, "mean_absolute_difference_as_percent_of_the_mean_size": 1.7, "mean_absolute_difference_in_changes_between_members_as_percent_of_their_mean_size": 60.0}, "rev-vdW-DF2 against r²SCAN+rVV10": {"on_each_member's_sign": {"agree": 2, "disagree": 0}, "on_each_pair's_order": {"agree": 0, "disagree": 0, "too_close_to_tell": 1}, "mean_difference": 0.06, "mean_absolute_difference_as_percent_of_the_mean_size": 6.8, "mean_absolute_difference_in_changes_between_members_as_percent_of_their_mean_size": 160.0}, "ωB97M-V against r²SCAN+rVV10": {"on_each_member's_sign": {"agree": 2, "disagree": 0}, "on_each_pair's_order": {"agree": 0, "disagree": 0, "too_close_to_tell": 1}, "mean_difference": -0.01, "mean_absolute_difference_as_percent_of_the_mean_size": 4.5, "mean_absolute_difference_in_changes_between_members_as_percent_of_their_mean_size": 160.0}, "RPBE against r²SCAN+rVV10": {"on_each_member's_sign": {"agree": 2, "disagree": 0}, "on_each_pair's_order": {"agree": 0, "disagree": 1}, "mean_difference": 0.32, "mean_absolute_difference_as_percent_of_the_mean_size": 36.2, "mean_absolute_difference_in_changes_between_members_as_percent_of_their_mean_size": 320.0}}}]}